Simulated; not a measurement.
{"reaction": "SiCl3(OCH2CF3) → SiCl3 + OCH2CF3", "what": "Loss of OCH2CF3 from trichloro(2,2,2-trifluoroethoxy)silane as a radical, in the gas", "ligands": {"OCH2CF3": "2,2,2-trifluoroethoxo"}, "about": "Each species is calculated as one uncharged molecule in vacuum, in its lowest form found, whatever its form in a real solid, liquid or vapour. Molecules are chosen to fill series, and some have never been made.", "series": ["Loss of OCH2CF3 from MCl3(OCH2CF3) as a radical, in the gas", "Loss of X from SiCl3X as a radical, in the gas", "Loss of OCH2CF3 from Si(OCH2CF3)Z3 as a radical, in the gas"], "method": {"program": "The DFT code, in Gaussian basis sets, with all electrons and scalar relativity (X2C).", "structures": "Shapes, conformers and spins were searched with the learned potential OrbMol-v2. The lowest few of each spin were then relaxed in PBE0-D3(BJ), which also gave the harmonic vibrations. That used x2c-TZVPPall on C and H, and the energies' basis on other atoms.", "energies": "Single points on those structures, each with a search for lower electronic states, in x2c-TZVPPall (quadruple zeta from K on) with added diffuse functions, and with no counterpoise correction. Open shells are unrestricted, and so is a singlet where that lowers it. Each species has the spin that is lowest in ωB97M-V, which is the main method. ωB97M(2) is a double hybrid.", "CCSD(T)": "On restricted Hartree–Fock orbitals, in x2c-TZVPPall, plus MP2's change on going to x2c-QZVPPall with added diffuse functions. Hf to Hg instead have cc-pwCVTZ-PP and cc-pwCVQZ-PP, with core potentials. The valence is correlated, with any shells just under it, and the rest is frozen. It isn't extrapolated to a complete basis.", "thermal_terms": "An ideal gas at 1 bar, of rigid rotors with PBE0-D3(BJ)'s unscaled harmonic vibrations. The entropy of modes under about 100 cm⁻¹ is damped by Grimme's formula. Only one conformer counts, so entropies and free energies of floppy molecules are rough. All the methods share these terms, and the spin–orbit shift.", "charges_and_bond_orders": "Intrinsic charges and spin populations come from the DFT code's own form of intrinsic atomic orbitals, and bond orders are Wiberg–Mayer indices in similar orbitals.", "spin_orbit_coupling": "Only degenerate radicals' first-order lowering is counted, from their PBE0 orbitals, or for a free atom from the DFT code's built-in PBE atom."}, "check_against_measurements": "This reaction counts as unchecked, as the check had too few cases like it. On 36 measured main-group bond enthalpies (nearly all to H, halogens or alkyls, and none of them to Ga or In), ωB97M-V is off by a mean of 10 kJ/mol (3.1%), and passes the marks that were set beforehand.", "check_of_the_search": "Of 139 random reactions that were searched again, with 2.5 times the effort and other random starts, 0 of 263 species and 2 of 32 saddles came out over 4 kJ/mol lower. The largest fall in a barrier was 41 kJ/mol (13%). The reaction enthalpies moved by a mean of 0.1 kJ/mol (0.04%). That leaves out 1 whose repeat hadn't ended.", "products_less_reactants": {"enthalpy_at_298_K_kJ_per_mol": {"ωB97M-V": 487.8, "PBE0-D3(BJ)": 456.1, "r²SCAN-D4": 450.8, "ωB97M(2)": 493.3, "CCSD(T)": 495.8}, "agreement": "The 5 values agree on its sign. They span 45 kJ/mol, or 9% of ωB97M-V's.", "its_parts_kJ_per_mol": {"ωB97M-V electronic energy": 502.9, "spin–orbit shift": 0.0, "PBE0-D3(BJ) zero-point energy": -16.0, "heating to 298 K": 0.9}, "PBE0-D3(BJ)_entropy_at_298_K_J_per_mol_K": 190, "ωB97M-V_Gibbs_energy_at_1_bar_kJ_per_mol": {"298 K": 431, "500 K": 390, "700 K": 348}, "D3(BJ)_dispersion's_part_of_PBE0's_value_kJ_per_mol": 10.8}, "the_broken_bond_in_PBE0-D3(BJ)": {"ligand": "OCH2CF3", "distances_Å": {"Si–O": 1.616}, "bond_order": 0.77, "relaxed_force_constant_N_per_m": 504, "ligand's_intrinsic_charge_e": -0.44, "ligand's_Bader_charge_e": -0.81, "electronic_energy_to_part_the_unrelaxed_fragments_kJ_per_mol": 480, "their_relaxation_afterwards_kJ_per_mol": {"the rest": -2, "the ligand": -9}}, "ceilings_on_the_rate": {"method": "A rough ceiling, as no path was searched: the equilibrium constant, times the rate at which the two products would rejoin if every collision of hard spheres 5 Å across did so, and at most kT/h. A barrier to rejoining, a change of spin or the need to line up makes the real rate lower, perhaps by powers of ten. It's the forward rate alone, in the high-pressure limit, so a small molecule at a reactor's pressure can be far slower, and a surface far faster. The rates aren't checked against measurements, and an error of 10 kJ/mol changes one 8-fold at 300 °C. The methods share their entropies, whose error can be tenfold too, and isn't in the spread.", "200 °C": {"log10_of_the_rate_per_s": {"ωB97M-V": -33.9, "PBE0-D3(BJ)": -30.4, "r²SCAN-D4": -29.9, "ωB97M(2)": -34.5, "CCSD(T)": -34.8}, "spread_across_methods_in_powers_of_ten": 5.0, "in_ωB97M-V": {"set_by": "the products' parting", "ΔH_kJ_per_mol": 487, "log10_of_the_prefactor_of_exp(−ΔH/RT)_per_s": 19.8}}, "300 °C": {"log10_of_the_rate_per_s": {"ωB97M-V": -24.5, "PBE0-D3(BJ)": -21.6, "r²SCAN-D4": -21.1, "ωB97M(2)": -25.0, "CCSD(T)": -25.2}, "spread_across_methods_in_powers_of_ten": 4.1, "in_ωB97M-V": {"set_by": "the products' parting", "ΔH_kJ_per_mol": 486, "log10_of_the_prefactor_of_exp(−ΔH/RT)_per_s": 19.8}}, "400 °C": {"log10_of_the_rate_per_s": {"ωB97M-V": -17.8, "PBE0-D3(BJ)": -15.4, "r²SCAN-D4": -15.0, "ωB97M(2)": -18.3, "CCSD(T)": -18.5}, "spread_across_methods_in_powers_of_ten": 3.5, "in_ωB97M-V": {"set_by": "the products' parting", "ΔH_kJ_per_mol": 485, "log10_of_the_prefactor_of_exp(−ΔH/RT)_per_s": 19.8}}}, "species": [{"species": "SiCl3(OCH2CF3)", "name": "trichloro(2,2,2-trifluoroethoxy)silane", "formula": "C2H2Cl3F3OSi", "spin": "singlet", "starts_relaxed": {"by the learned potential": 24, "by DFT, until clearly higher": 3}, "in_PBE0-D3(BJ)": {"bonds_to_the_centre": [{"ligand": "Cl", "count": 2, "distances_Å": {"Si–Cl": 2.029}, "bond_order": 0.89, "relaxed_force_constant_N_per_m": 298, "ligand's_intrinsic_charge_e": -0.3}, {"ligand": "Cl", "count": 1, "distances_Å": {"Si–Cl": 2.011}, "bond_order": 0.93, "relaxed_force_constant_N_per_m": 324, "ligand's_intrinsic_charge_e": -0.27}, {"ligand": "OCH2CF3", "count": 1, "distances_Å": {"Si–O": 1.616}, "bond_order": 0.77, "relaxed_force_constant_N_per_m": 504, "ligand's_intrinsic_charge_e": -0.44}], "angles_degrees": {"Cl–Si–Cl": [108, 111], "Cl–Si–O": [107, 110]}, "centre's_charge_e": {"intrinsic": 1.32, "Bader": 3.06}, "dipole_moment_D": 1.63, "highest_filled_level_eV": -9.55, "orbital_gap_eV": 8.9, "zero_point_energy_kJ_per_mol": 142.3, "entropy_at_298_K_J_per_mol_K": 452, "strongest_harmonic_infrared_bands_[cm⁻¹,km/mol]": [[610, 193], [639, 149], [1185, 159], [1201, 655], [1311, 129]], "atoms_Å": "Si 0.000 0.000 0.000; Cl -1.779 -0.829 0.514; Cl 1.504 -0.849 1.030; Cl 0.267 -0.250 -1.996; F 0.698 4.259 0.160; C -0.542 3.876 0.462; F -1.388 4.795 -0.021; F -0.655 3.870 1.790; C -0.882 2.530 -0.140; O 0.007 1.574 0.368; H -0.797 2.620 -1.227; H -1.917 2.298 0.123"}}, {"species": "SiCl3", "name": "silicon trichloride", "formula": "Cl3Si", "spin": "doublet", "⟨S²⟩_in_ωB97M-V": 0.752, "starts_relaxed": {"by the learned potential": 16, "by DFT, until clearly higher": 3}, "in_PBE0-D3(BJ)": {"bonds_to_the_centre": [{"ligand": "Cl", "count": 3, "distances_Å": {"Si–Cl": 2.043}, "bond_order": 0.97, "relaxed_force_constant_N_per_m": 277, "ligand's_intrinsic_charge_e": -0.28}], "angles_degrees": {"Cl–Si–Cl": [109]}, "centre's_charge_e": {"intrinsic": 0.83, "Bader": 2.2}, "centre's_intrinsic_spin_population": 0.73, "dipole_moment_D": 0.56, "highest_filled_level_eV": -7.11, "orbital_gap_eV": 3.62, "zero_point_energy_kJ_per_mol": 13.2, "entropy_at_298_K_J_per_mol_K": 320, "strongest_harmonic_infrared_bands_[cm⁻¹,km/mol]": [[162, 2], [237, 5], [470, 19], [586, 336]], "atoms_Å": "Si 0.000 0.000 0.000; Cl 1.492 -1.090 -0.872; Cl 0.584 1.951 0.158; Cl -0.384 -0.747 1.862"}}, {"species": "OCH2CF3", "name": "2,2,2-trifluoroethoxyl radical", "formula": "C2H2F3O", "smiles": "[O]CC(F)(F)F", "spin": "doublet", "⟨S²⟩_in_ωB97M-V": 0.754}], "run_times": ["search over shapes, conformers and spins, with the learned potential OrbMol-v2, 3 runs (4 to 12 atoms): 11 to 38 s each on 4 vCPUs (AMD EPYC, Intel Xeon).", "PBE0-D3(BJ) relaxations and vibrations, in the DFT code (12 atoms): 339 s on 8 vCPUs (AMD EPYC).", "single points in four functionals, with PBE0's charges and bond orders, in the DFT code (12 atoms): 95 s on 8 vCPUs (AMD EPYC).", "PBE0-D3(BJ) relaxations and vibrations, in the DFT code, 2 runs (4 to 8 atoms): 69 to 200 s each on 4 vCPUs (AMD EPYC).", "single points in four functionals, with PBE0's charges and bond orders, in the DFT code, 2 runs (4 to 8 atoms): 15 to 88 s each on 4 vCPUs (AMD EPYC).", "CCSD(T) in a triple-zeta basis, and MP2 in a quadruple-zeta one, in the DFT code (12 atoms): 347 s on 16 vCPUs (AMD EPYC).", "CCSD(T) in a triple-zeta basis, and MP2 in a quadruple-zeta one, in the DFT code, 2 runs (4 to 8 atoms): 19 to 290 s each on 8 vCPUs (AMD EPYC).", "PBE0-D3(BJ) single points of the two unrelaxed fragments, in the DFT code (8 atoms): 18 s on 4 vCPUs (AMD EPYC)."]}